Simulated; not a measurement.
{"material": "amorphous Ca₀.₇Zr₀.₃O₁.₃ on 4H-SiC", "family": "amorphous insulators on GaN and silicon carbide", "design": {"channel": "4H-SiC", "host": "Ca", "guest": "Zr", "share": 0.3, "nitrogen": 0}, "what": "one cell of amorphous Ca₀.₇Zr₀.₃O₁.₃", "formula": "Ca33Zr14O61", "method": "Quenched from the melt with the learned potential PET-MAD, which also gave the vibrations, and relaxed with its cell in r²SCAN (our DFT code). The gap with vibrations is from one snapshot, so its difference from the gap at rest is noisy. A gap is at Γ. It passes over one filled level for every 20 anions, and up to as many empty ones that are spread over fewer than ten atoms. The optical permittivity is from r²SCAN in VASP.", "check_against_measurements": {"summary": "Barriers for holes were compared with 18 photoemission values from three groups, mostly of simple oxides on GaN. A change of insulator within one group's values was 0.63 eV off, against 1.03 eV for predicting no change, but among the metal oxides alone it was hardly better than predicting no change. Barriers for electrons failed the same check (1.6 eV off, no better than no change), and oxynitrides, the interface's own dipole and the other properties are unchecked.", "properties": {"barrier for holes": {"bar": "missed, with an error in a change of 0.63 eV, where 0.5 was allowed and predicting no change gives 1.03", "least_change_taken_as_resolved": "0.65 eV"}}, "failed": {"barrier for electrons": "an error in a change of 1.63 eV, against a bar of 0.50 and 1.60 for predicting no change"}}, "known_limit": "Against 12 measured cases on GaN and SiC, ten of this method's conduction edges were within about 0.8 eV, as often high as low. MgO's was about 3 eV too low, and that of an oxide of Al and Ti 1.5 eV too high. So a change in the barrier for electrons between insulators was no better than predicting none.", "caveats": ["By our own rule, a cell is partly crystallised if its cations' strongest Bragg peak is over half a perfect crystal's. Glassy ones have 0.15 to 0.4 of it, and some lie between.", "The hybrid's gaps of these glasses can miss those of real films by about 2 eV either way. Silica's is 9.9 eV against a measured 8.9 (Afanas'ev and Stesmans, 2000), and MgO's barriers on GaN are 2.3 eV for holes and 0.1 for electrons, against a measured 1.2 and 2.8 (Supardan and colleagues, 2019)."], "quench_ps": 13.8, "partly_crystallised": false, "density_g_cm3": 3.368, "optical_permittivity_zz": 3.278, "gap_ev": {"r2scan": 3.786, "hse06": 4.742, "dielectric_dependent_pbe0": 5.951, "dielectric_dependent_pbe0_with_vibrations": 5.782}, "cations": {"Ca": {"anions_around": 5.545, "median_bond_angstrom": 2.353}, "Zr": {"anions_around": 5.357, "median_bond_angstrom": 2.077}}, "largest_force_left_ev_angstrom": 0.033, "structure_from_learned_potential": {"lattice_angstrom": [[12.127, 0.0, 0.0], [0.0, 12.127, 0.0], [0.0, 0.0, 12.127]], "sites_fractional": [["Ca", 0.4399, 0.8251, 0.8443], ["O", 0.768, 0.4693, 0.2085], ["O", 0.3991, 0.1288, 0.6181], ["Ca", 0.692, 0.0859, 0.6723], ["Ca", 0.4033, 0.0764, 0.0988], ["Zr", 0.46, 0.2811, 0.6319], ["O", 0.0693, 0.232, 0.6878], ["Ca", 0.2118, 0.152, 0.595], ["Ca", 0.5, 0.0845, 0.8468], ["O", 0.1057, 0.7414, 0.478], ["Ca", 0.9101, 0.5263, 0.3349], ["O", 0.8695, 0.3628, 0.0124], ["Zr", 0.5005, 0.8897, 0.2819], ["Ca", 0.2077, 0.5469, 0.1898], ["Ca", 0.4985, 0.9829, 0.5585], ["Ca", 0.4747, 0.6351, 0.0916], ["Zr", 0.9126, 0.8369, 0.1879], ["Zr", 0.6277, 0.748, 0.4805], ["Ca", 0.5354, 0.1721, 0.3666], ["O", 0.8335, 0.7136, 0.803], ["O", 0.2607, 0.3677, 0.1596], ["O", 0.8928, 0.1796, 0.8474], ["O", 0.8484, 0.1837, 0.6128], ["Ca", 0.048, 0.0575, 0.1632], ["O", 0.5871, 0.0132, 0.2156], ["O", 0.3066, 0.6898, 0.2485], ["Ca", 0.8576, 0.5801, 0.6712], ["O", 0.3004, 0.3235, 0.6888], ["O", 0.5745, 0.2326, 0.746], ["O", 0.0981, 0.1218, 0.9928], ["O", 0.6611, 0.6604, 0.6262], ["O", 0.6586, 0.6163, 0.051], ["O", 0.3924, 0.6507, 0.7807], ["O", 0.6464, 0.0731, 0.9661], ["Ca", 0.8165, 0.0225, 0.9366], ["O", 0.3544, 0.9315, 0.212], ["Zr", 0.2757, 0.0599, 0.3273], ["O", 0.4087, 0.4854, 0.9787], ["O", 0.4761, 0.2313, 0.2015], ["Ca", 0.6574, 0.173, 0.1215], ["O", 0.6011, 0.357, 0.0577], ["Zr", 0.7729, 0.7122, 0.9521], ["O", 0.2322, 0.1226, 0.1753], ["Zr", 0.1184, 0.5781, 0.4843], ["Ca", 0.7554, 0.2603, 0.4744], ["Zr", 0.7386, 0.4672, 0.0349], ["O", 0.5421, 0.7802, 0.1699], ["Zr", 0.2963, 0.5928, 0.9144], ["O", 0.0602, 0.0191, 0.6051], ["Ca", 0.8021, 0.3387, 0.7752], ["O", 0.6734, 0.8205, 0.3372], ["O", 0.6445, 0.1026, 0.497], ["Ca", 0.5973, 0.9049, 0.0357], ["O", 0.9521, 0.5588, 0.5136], ["O", 0.8029, 0.8499, 0.0503], ["Ca", 0.5296, 0.3682, 0.8736], ["O", 0.7779, 0.4102, 0.6026], ["O", 0.3536, 0.7304, 0.9868], ["O", 0.4333, 0.9631, 0.9629], ["O", 0.8651, 0.5864, 0.0022], ["O", 0.2192, 0.1884, 0.4136], ["O", 0.5364, 0.3297, 0.4844], ["Ca", 0.6972, 0.6675, 0.2305], ["O", 0.6946, 0.8827, 0.5457], ["O", 0.4642, 0.4886, 0.2176], ["O", 0.9103, 0.9509, 0.3073], ["Zr", 0.2, 0.2463, 0.0523], ["O", 0.1371, 0.4468, 0.5928], ["Ca", 0.4237, 0.5995, 0.3611], ["Ca", 0.0204, 0.5129, 0.9371], ["Ca", 0.7404, 0.9842, 0.3865], ["Ca", 0.7133, 0.8372, 0.7245], ["O", 0.1111, 0.3348, 0.9292], ["O", 0.9334, 0.3317, 0.3824], ["Ca", 0.6215, 0.4845, 0.5589], ["Zr", 0.9542, 0.0993, 0.6986], ["O", 0.194, 0.5235, 0.8018], ["Ca", 0.9613, 0.3673, 0.5633], ["O", 0.7047, 0.2402, 0.2944], ["Ca", 0.6165, 0.4068, 0.2899], ["O", 0.2931, 0.6017, 0.4897], ["O", 0.6176, 0.5907, 0.3957], ["O", 0.8743, 0.1313, 0.0867], ["Ca", 0.2681, 0.7847, 0.4083], ["Zr", 0.4266, 0.3602, 0.1153], ["O", 0.363, 0.241, 0.9969], ["Ca", 0.1214, 0.3171, 0.3184], ["O", 0.166, 0.5996, 0.0219], ["O", 0.6892, 0.4652, 0.8659], ["Zr", 0.9666, 0.2301, 0.9846], ["O", 0.8349, 0.9873, 0.7498], ["O", 0.4974, 0.447, 0.6942], ["O", 0.6221, 0.7682, 0.8865], ["O", 0.554, 0.9521, 0.7319], ["Ca", 0.8676, 0.2928, 0.2168], ["O", 0.4251, 0.0231, 0.3925], ["O", 0.1011, 0.5085, 0.3343], ["O", 0.0592, 0.8691, 0.1329], ["Ca", 0.0261, 0.9046, 0.4643], ["Ca", 0.5745, 0.6027, 0.7871], ["Ca", 0.3255, 0.524, 0.6562], ["O", 0.0497, 0.2675, 0.151], ["O", 0.9695, 0.4367, 0.7613], ["O", 0.1754, 0.9461, 0.371], ["Zr", 0.1348, 0.3743, 0.7487], ["O", 0.8829, 0.6958, 0.2544], ["O", 0.4717, 0.7973, 0.4412], ["Ca", 0.2452, 0.8101, 0.1145]]}, "structure_after_r2scan": {"lattice_angstrom": [[11.79, 0.164, 0.385], [0.164, 12.285, 0.244], [0.385, 0.244, 12.191]], "sites_fractional": [["Ca", 0.4315, 0.8258, 0.8458], ["O", 0.7668, 0.4705, 0.2042], ["O", 0.4129, 0.1449, 0.5898], ["Ca", 0.6859, 0.0899, 0.6741], ["Ca", 0.4264, 0.0813, 0.1035], ["Zr", 0.4634, 0.2889, 0.6369], ["O", 0.0677, 0.2359, 0.6809], ["Ca", 0.2189, 0.1601, 0.5871], ["Ca", 0.4856, 0.0842, 0.8605], ["O", 0.0956, 0.7472, 0.4704], ["Ca", 0.9084, 0.5278, 0.3359], ["O", 0.8713, 0.3551, 0.0133], ["Zr", 0.5105, 0.8881, 0.2893], ["Ca", 0.2115, 0.5579, 0.1867], ["Ca", 0.5017, 0.9802, 0.5636], ["Ca", 0.4673, 0.6376, 0.0953], ["Zr", 0.913, 0.8373, 0.1822], ["Zr", 0.6336, 0.7433, 0.4771], ["Ca", 0.5212, 0.1785, 0.3916], ["O", 0.833, 0.7146, 0.7936], ["O", 0.2526, 0.3677, 0.1537], ["O", 0.8986, 0.1699, 0.8521], ["O", 0.8471, 0.1867, 0.6169], ["Ca", 0.0527, 0.051, 0.1768], ["O", 0.6028, 0.0095, 0.2241], ["O", 0.3077, 0.6985, 0.2411], ["Ca", 0.8556, 0.5746, 0.6767], ["O", 0.298, 0.3194, 0.6864], ["O", 0.5663, 0.2275, 0.7535], ["O", 0.1099, 0.1175, 0.999], ["O", 0.6627, 0.6575, 0.6254], ["O", 0.6548, 0.6149, 0.0478], ["O", 0.3873, 0.6584, 0.7764], ["O", 0.6254, 0.0706, 0.9819], ["Ca", 0.8079, 0.0211, 0.9395], ["O", 0.3667, 0.938, 0.2187], ["Zr", 0.2806, 0.0643, 0.3245], ["O", 0.4121, 0.4892, 0.9821], ["O", 0.4666, 0.2281, 0.2183], ["Ca", 0.6656, 0.1696, 0.1332], ["O", 0.6025, 0.3527, 0.0654], ["Zr", 0.774, 0.7113, 0.9462], ["O", 0.2416, 0.1236, 0.1723], ["Zr", 0.1162, 0.584, 0.4787], ["Ca", 0.7564, 0.2603, 0.4744], ["Zr", 0.7367, 0.4652, 0.0315], ["O", 0.5414, 0.7746, 0.1779], ["Zr", 0.2929, 0.5889, 0.9145], ["O", 0.068, 0.0228, 0.6011], ["Ca", 0.8049, 0.3327, 0.7779], ["O", 0.687, 0.816, 0.3319], ["O", 0.6505, 0.1021, 0.4987], ["Ca", 0.5892, 0.8928, 0.0342], ["O", 0.9455, 0.5605, 0.5105], ["O", 0.8022, 0.8429, 0.0448], ["Ca", 0.5248, 0.3612, 0.8809], ["O", 0.7801, 0.4071, 0.6094], ["O", 0.3458, 0.7232, 0.9865], ["O", 0.413, 0.9528, 0.9768], ["O", 0.864, 0.5809, 0.99], ["O", 0.2233, 0.194, 0.4062], ["O", 0.5486, 0.3387, 0.4882], ["Ca", 0.7029, 0.6636, 0.2225], ["O", 0.6827, 0.8798, 0.5411], ["O", 0.454, 0.4856, 0.2228], ["O", 0.9122, 0.9477, 0.3016], ["Zr", 0.2056, 0.2441, 0.0496], ["O", 0.1388, 0.4581, 0.5933], ["Ca", 0.427, 0.6104, 0.3571], ["Ca", 0.0225, 0.497, 0.9403], ["Ca", 0.7361, 0.9887, 0.3735], ["Ca", 0.7115, 0.8392, 0.7197], ["O", 0.1147, 0.3224, 0.9227], ["O", 0.9298, 0.3369, 0.38], ["Ca", 0.6272, 0.4881, 0.5611], ["Zr", 0.9554, 0.0999, 0.6978], ["O", 0.1974, 0.5133, 0.8053], ["Ca", 0.9645, 0.3686, 0.5589], ["O", 0.7028, 0.2403, 0.2985], ["Ca", 0.6124, 0.4071, 0.298], ["O", 0.291, 0.6126, 0.4864], ["O", 0.6239, 0.5894, 0.3945], ["O", 0.8679, 0.1211, 0.0883], ["Ca", 0.2619, 0.7939, 0.3946], ["Zr", 0.4272, 0.3586, 0.1257], ["O", 0.3806, 0.2428, 0.9972], ["Ca", 0.1243, 0.3198, 0.3074], ["O", 0.157, 0.5826, 0.02], ["O", 0.688, 0.4608, 0.8668], ["Zr", 0.9698, 0.2169, 0.9866], ["O", 0.8292, 0.9893, 0.7517], ["O", 0.4943, 0.4485, 0.6998], ["O", 0.6172, 0.7697, 0.8868], ["O", 0.544, 0.959, 0.7396], ["Ca", 0.8671, 0.3011, 0.2159], ["O", 0.4239, 0.0135, 0.4005], ["O", 0.1056, 0.5091, 0.3353], ["O", 0.0647, 0.8717, 0.1255], ["Ca", 0.018, 0.9119, 0.4656], ["Ca", 0.5709, 0.5998, 0.7916], ["Ca", 0.3227, 0.5377, 0.6549], ["O", 0.0478, 0.259, 0.15], ["O", 0.966, 0.4345, 0.7638], ["O", 0.1636, 0.9595, 0.356], ["Zr", 0.1328, 0.3731, 0.7458], ["O", 0.8928, 0.6912, 0.2405], ["O", 0.4738, 0.789, 0.4396], ["Ca", 0.2666, 0.8414, 0.1036]]}, "run_times": ["r²SCAN and HSE06 on the channel's crystal in our DFT code (8 atoms): 8 s on 16 vCPUs (Intel Xeon).", "melt, quench and vibrations of the glass with PET-MAD, 6 runs (108 atoms): 2,008 to 2,227 s each on 4 vCPUs (AMD EPYC).", "r²SCAN relaxation of the glass in our DFT code, 6 runs (108 atoms): 171 to 905 s each on 16 vCPUs (Intel Xeon).", "levels of the glass in our DFT code, once with HSE06 and twice with dielectric-dependent PBE0, 6 runs (108 atoms): 386 to 726 s each on 16 vCPUs (Intel Xeon).", "melt and quench of the insulator on the channel with PET-MAD, 10 runs (279 atoms): 789 to 1,570 s each on 16 vCPUs (AMD EPYC, Intel Xeon).", "r²SCAN relaxation of the stack in our DFT code, 10 runs (375 atoms): 189 to 492 s each on 16 vCPUs (Intel Xeon)."]}